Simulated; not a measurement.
{"material": "amorphous SiO₂/largely crystalline HfO₂ with an oxide layer of 50% In and 50% Mo", "family": "dipole layers between amorphous silica and largely crystalline hafnia", "design": {"dopant": "Mo", "codopant": "In", "share": 50}, "added_cations_1e14_per_cm2": {"In": 3.63, "Mo": 3.63}, "method": "Learned potentials made this structure. NEP89 quenched the two films, and PET-MAD relaxed them, and then, with every mass set to 25 u, melted the middle of the stack at 5000 K, held it at 3200 K for 4.5 ps, cooled it to 1400 K in 9 ps and then to 100 K, and relaxed it. r²SCAN at 500 eV (PAW, Γ point, dipole correction) then relaxed it for up to 12 steps, towards 0.12 eV/Å. Atoms tagged 0 stayed where the potentials put them, and those tagged 2 moved as one body. The undoped stacks' and crystalline oxides' values were calculated beforehand in the DFT code, with the same PAW files. A threshold shift is the vacuum step of a blank, which is the same stack with a layer of HfO₂, less this stack's.", "check_against_measurements": "This method missed its check: for six elements, differences between mean shifts were 0.32 V off, where 0.25 was allowed and predicting no change gives 0.44. That supports a large change's direction, and not its size. The other quantities are unchecked. No measured shift was compared for In. No measured shift was compared for Mo.", "limits": "There is no silicon channel, gate metal or fixed charge, and the layer was put at the interface by hand. The potentials have no explicit long-range electrostatics. PET-MAD's energies favour large dipoles more than r²SCAN's do, so it probably exaggerates differences between layers. The slab's free faces can set its gap. The melt's height is fixed by an assumed volume for each oxide, which the added thickness mostly repeats.", "note": "This is one small glass. Its step scatters from glass to glass by 0.6 to 1.2 V, depending on the layer, so only the mean of many is a prediction. A state's shares are as the DFT code divides it among the atoms, and another division would give other shares.", "zero_of_the_shifts": "The blank only adds HfO₂ to HfO₂, which should shift nothing, yet its vacuum step lies 0.26 ± 0.05 V from that of the stack with no layer, for an unknown cause. So the zero of these shifts is unsure by about that much, and those from the blank were mostly more negative than the measured ones. This layer's mean shift is negative from the blank and positive from the stack with no layer, so the calculation doesn't show which way it moves a threshold.", "threshold_shift_of_all_cells_V": {"mean": -0.236, "standard_error": 0.079, "cells": 126, "mean_from_the_stack_with_no_layer": 0.022}, "r2SCAN": {"vacuum_step_hafnia_less_silica_eV": -1.492, "slab_gap_eV": 2.464, "highest_filled_state_shares": {"Si": 0.03, "O": 0.95, "Hf": 0.0, "In": 0.01, "Mo": 0.01}, "lowest_empty_state_shares": {"Si": 0.02, "O": 0.39, "Hf": 0.0, "In": 0.01, "Mo": 0.58}, "threshold_shift_V": -0.34, "largest_force_left_eV_per_angstrom": 0.076, "dopants": {"In": {"effective_coordination_number": 4.76, "oxygen_bond_angstrom": 2.101, "share_of_its_oxygens_on_Si": 0.5, "share_of_its_oxygens_on_Hf": 0.25}, "Mo": {"effective_coordination_number": 3.87, "oxygen_bond_angstrom": 1.777, "share_of_its_oxygens_on_Si": 0.25, "share_of_its_oxygens_on_Hf": 0.25}}, "Si_O_Si_bridges": 40, "oxygens_on_one_Si": 16, "O_O_bonds": 0}, "structure_from_the_learned_potentials": {"cell_angstrom": [10.5, 10.5, 30.0], "elements": "Si O O O O Si O Si O O O O O O O O Si O O O O Si Si O Si Si Si Si O O O O O O O O O Si O O O Si Si O O O Si O Si Si Si Si O O Si O O O O O O O Si Si O O Si Si O Si O O Hf O O O Hf O O Hf O Hf Hf Hf O O O Hf Hf Hf O O O O O O O O O O O Hf O Hf Hf O O O Hf Hf O Hf O Hf O O O O O Hf Hf O O O O O Hf O O O O Hf Hf O Hf O O O O O O O Hf Hf In O O O O O O O O In O Mo O Mo Mo O O In O O O O O In O Mo", "tags": "11111001100110100000000001110111011111111100100110011011011010110000000121211111112121121212121212212222112111111121222221222111221221112222122211111111111111111111111111", "positions_angstrom": [[3.303, 9.018, 13.674], [5.596, 3.191, 9.729], [9.41, 8.336, 12.803], [9.953, 3.016, 14.482], [3.998, 0.063, 10.368], [8.188, 0.898, 6.832], [1.486, 5.811, 5.183], [2.573, 10.387, 11.167], [7.575, 10.336, 12.985], [5.612, 6.841, 7.179], [10.018, 4.666, 8.442], [8.282, 3.305, 10.009], [1.27, 7.738, 19.163], [2.063, 1.444, 7.803], [8.728, 8.955, 10.383], [3.98, 1.221, 5.854], [5.26, 0.381, 6.425], [0.76, 6.857, 7.498], [5.217, 0.581, 8.025], [10.128, 4.132, 5.936], [8.543, 2.496, 7.158], [6.962, 6.324, 7.978], [1.515, 7.2, 6.092], [6.756, 0.891, 6.02], [4.861, 9.972, 9.134], [0.611, 5.606, 11.085], [9.76, 2.81, 10.538], [8.684, 9.475, 13.713], [9.312, 0.175, 5.858], [2.895, 2.807, 10.26], [7.517, 6.917, 11.806], [2.033, 1.108, 12.084], [3.102, 7.544, 6.306], [1.189, 5.992, 12.5], [3.186, 2.632, 17.436], [2.696, 9.078, 12.138], [6.256, 9.438, 9.755], [9.912, 3.59, 16.109], [1.526, 10.232, 9.931], [10.41, 1.724, 9.502], [6.706, 5.49, 9.326], [6.884, 9.377, 15.993], [1.259, 4.335, 5.896], [4.125, 8.691, 8.441], [1.57, 5.773, 9.768], [7.865, 5.227, 7.112], [2.407, 1.551, 6.173], [8.613, 4.777, 13.075], [7.257, 5.557, 12.617], [0.943, 5.465, 8.319], [9.067, 4.085, 7.191], [7.718, 9.16, 9.139], [10.01, 10.282, 14.276], [0.387, 9.993, 7.722], [8.898, 7.716, 11.415], [0.652, 2.945, 16.92], [1.448, 0.438, 5.477], [7.976, 8.696, 15.01], [6.747, 6.231, 16.551], [7.754, 7.709, 8.411], [9.446, 2.241, 12.123], [8.077, 10.421, 8.177], [6.873, 4.099, 10.11], [8.696, 3.162, 13.38], [0.643, 8.482, 5.539], [5.111, 9.277, 6.1], [0.287, 9.986, 6.099], [4.492, 8.036, 6.984], [2.027, 2.975, 5.439], [0.948, 0.635, 8.723], [1.867, 4.512, 7.399], [1.993, 9.158, 14.702], [8.448, 9.699, 23.279], [1.485, 1.121, 19.482], [4.568, 9.692, 24.765], [6.749, 4.444, 20.248], [10.117, 0.962, 20.578], [3.711, 8.133, 19.081], [6.602, 1.778, 18.616], [2.738, 6.194, 19.238], [6.463, 7.559, 19.736], [4.823, 8.305, 20.71], [0.614, 0.938, 24.376], [10.318, 6.287, 17.853], [7.333, 0.95, 22.995], [7.3, 2.61, 13.793], [4.196, 5.803, 15.897], [5.865, 0.945, 24.389], [1.588, 3.084, 18.742], [3.205, 6.183, 23.285], [3.339, 9.642, 21.132], [1.759, 9.685, 24.803], [9.18, 7.823, 18.997], [4.568, 6.187, 24.766], [0.28, 5.764, 20.134], [1.76, 6.182, 24.803], [8.74, 5.168, 18.608], [7.013, 6.199, 24.817], [1.763, 2.684, 24.802], [8.287, 2.464, 21.161], [4.618, 4.442, 22.801], [0.616, 7.936, 24.38], [4.614, 0.94, 22.804], [0.615, 4.435, 24.379], [2.158, 9.605, 19.463], [8.67, 9.592, 21.202], [4.571, 2.694, 24.758], [4.47, 10.062, 13.89], [6.443, 1.557, 20.528], [9.037, 4.481, 20.494], [8.553, 2.912, 16.681], [7.723, 9.134, 19.492], [8.833, 0.525, 19.132], [7.983, 1.181, 17.336], [9.861, 0.95, 22.792], [4.77, 2.5, 20.801], [9.865, 7.944, 22.796], [4.618, 7.935, 22.807], [9.818, 9.699, 24.75], [5.864, 4.445, 24.391], [8.451, 6.198, 23.284], [4.648, 5.483, 18.812], [7.336, 7.947, 22.999], [7.014, 2.696, 24.811], [7.01, 9.696, 24.808], [3.697, 6.346, 21.139], [4.758, 4.451, 20.627], [4.479, 2.226, 15.038], [2.087, 0.935, 22.988], [9.819, 6.193, 24.758], [0.593, 9.604, 20.72], [8.449, 2.699, 23.28], [3.204, 9.686, 23.286], [8.618, 6.324, 21.256], [10.21, 7.648, 20.714], [9.91, 5.196, 16.198], [9.862, 4.447, 22.795], [2.091, 7.934, 22.995], [7.335, 4.452, 23.0], [2.087, 4.435, 22.989], [7.366, 9.469, 17.533], [9.821, 2.695, 24.752], [5.866, 7.942, 24.393], [3.203, 2.687, 23.281], [5.972, 0.995, 13.717], [6.533, 4.474, 11.656], [2.419, 4.085, 14.795], [3.867, 4.726, 12.019], [1.809, 1.274, 15.142], [6.25, 5.911, 13.86], [6.785, 0.479, 15.734], [6.05, 10.048, 20.428], [2.775, 4.163, 19.978], [0.571, 1.297, 13.408], [10.427, 2.999, 19.969], [4.278, 3.24, 11.111], [4.763, 2.006, 12.242], [5.527, 6.696, 15.368], [2.919, 2.594, 15.662], [9.926, 0.135, 16.741], [0.19, 4.032, 10.984], [2.848, 5.706, 13.535], [9.852, 6.589, 10.783], [1.951, 9.877, 17.365], [0.17, 7.99, 16.52], [5.509, 8.488, 15.888], [3.875, 7.458, 13.931], [6.731, 5.796, 18.615], [1.556, 5.261, 17.911], [0.741, 9.608, 16.097]]}, "structure_after_r2SCAN": {"cell_angstrom": [10.5, 10.5, 30.0], "elements": "Si O O O O Si O Si O O O O O O O O Si O O O O Si Si O Si Si Si Si O O O O O O O O O Si O O O Si Si O O O Si O Si Si Si Si O O Si O O O O O O O Si Si O O Si Si O Si O O Hf O O O Hf O O Hf O Hf Hf Hf O O O Hf Hf Hf O O O O O O O O O O O Hf O Hf Hf O O O Hf Hf O Hf O Hf O O O O O Hf Hf O O O O O Hf O O O O Hf Hf O Hf O O O O O O O Hf Hf In O O O O O O O O In O Mo O Mo Mo O O In O O O O O In O Mo", "tags": "11111001100110100000000001110111011111111100100110011011011010110000000121211111112121121212121212212222112111111121222221222111221221112222122211111111111111111111111111", "positions_angstrom": [[3.413, 8.917, 13.6], [5.604, 3.189, 9.682], [9.505, 8.268, 12.773], [10.072, 2.943, 14.448], [4.001, 0.058, 10.353], [8.188, 0.898, 6.832], [1.486, 5.811, 5.183], [2.595, 10.332, 11.154], [7.679, 10.259, 12.983], [5.612, 6.841, 7.179], [10.018, 4.666, 8.442], [8.296, 3.279, 9.977], [1.589, 7.599, 19.117], [2.063, 1.444, 7.803], [8.739, 8.917, 10.381], [3.98, 1.221, 5.854], [5.26, 0.381, 6.425], [0.76, 6.857, 7.498], [5.217, 0.581, 8.025], [10.128, 4.132, 5.936], [8.543, 2.496, 7.158], [6.962, 6.324, 7.978], [1.515, 7.2, 6.092], [6.756, 0.891, 6.02], [4.861, 9.972, 9.134], [0.659, 5.563, 11.084], [9.765, 2.788, 10.527], [8.784, 9.386, 13.703], [9.312, 0.175, 5.858], [2.917, 2.69, 10.3], [7.575, 6.862, 11.811], [2.101, 1.022, 12.126], [3.102, 7.544, 6.306], [1.269, 5.911, 12.495], [3.41, 2.457, 17.374], [2.773, 8.994, 12.079], [6.261, 9.438, 9.751], [10.122, 3.486, 16.085], [1.524, 10.226, 9.933], [10.407, 1.711, 9.483], [6.717, 5.488, 9.328], [7.02, 9.275, 15.991], [1.259, 4.335, 5.896], [4.125, 8.691, 8.441], [1.601, 5.738, 9.759], [7.865, 5.227, 7.112], [2.407, 1.551, 6.173], [8.67, 4.712, 13.074], [7.318, 5.492, 12.607], [0.943, 5.465, 8.319], [9.067, 4.085, 7.191], [7.725, 9.157, 9.144], [10.099, 10.189, 14.285], [0.387, 9.993, 7.722], [8.945, 7.669, 11.397], [0.896, 2.842, 16.85], [1.448, 0.438, 5.477], [8.076, 8.58, 14.977], [6.88, 6.146, 16.499], [7.754, 7.709, 8.411], [9.474, 2.199, 12.1], [8.077, 10.421, 8.177], [6.891, 4.081, 10.082], [8.773, 3.102, 13.381], [0.643, 8.482, 5.539], [5.111, 9.277, 6.1], [0.287, 9.986, 6.099], [4.492, 8.036, 6.984], [2.027, 2.975, 5.439], [0.948, 0.635, 8.723], [1.867, 4.512, 7.399], [2.111, 9.054, 14.635], [8.825, 9.552, 23.234], [1.778, 0.987, 19.422], [4.944, 9.545, 24.721], [7.057, 4.315, 20.212], [10.423, 0.815, 20.51], [4.029, 7.999, 19.017], [6.862, 1.625, 18.634], [3.059, 6.049, 19.168], [6.771, 7.404, 19.675], [5.135, 8.151, 20.652], [0.99, 0.79, 24.331], [10.612, 6.173, 17.816], [7.71, 0.803, 22.951], [7.4, 2.528, 13.844], [4.288, 5.754, 15.914], [6.242, 0.798, 24.345], [1.863, 2.97, 18.689], [3.582, 6.036, 23.24], [3.671, 9.499, 21.077], [2.135, 9.538, 24.759], [9.492, 7.688, 18.954], [4.944, 6.04, 24.722], [0.581, 5.624, 20.077], [2.137, 6.035, 24.759], [9.035, 5.042, 18.565], [7.39, 6.052, 24.773], [2.14, 2.537, 24.758], [8.607, 2.317, 21.121], [4.994, 4.296, 22.757], [0.993, 7.789, 24.336], [4.991, 0.793, 22.759], [0.992, 4.288, 24.335], [2.476, 9.476, 19.407], [9.02, 9.416, 21.152], [4.948, 2.548, 24.714], [4.584, 9.951, 13.831], [6.75, 1.389, 20.545], [9.331, 4.346, 20.442], [8.794, 2.786, 16.697], [8.034, 8.982, 19.45], [9.091, 0.38, 19.1], [8.204, 1.046, 17.314], [10.237, 0.802, 22.748], [5.09, 2.36, 20.804], [10.242, 7.797, 22.752], [4.995, 7.788, 22.762], [10.195, 9.552, 24.706], [6.241, 4.298, 24.347], [8.828, 6.052, 23.24], [4.95, 5.314, 18.74], [7.713, 7.8, 22.954], [7.39, 2.549, 24.767], [7.387, 9.549, 24.764], [4.032, 6.203, 21.079], [5.068, 4.3, 20.576], [4.569, 2.105, 14.941], [2.464, 0.788, 22.943], [10.196, 6.046, 24.713], [0.928, 9.472, 20.662], [8.826, 2.552, 23.236], [3.58, 9.539, 23.242], [8.954, 6.189, 21.216], [10.537, 7.522, 20.668], [10.149, 5.088, 16.165], [10.239, 4.3, 22.751], [2.468, 7.787, 22.95], [7.712, 4.305, 22.956], [2.464, 4.288, 22.945], [7.58, 9.332, 17.504], [10.198, 2.548, 24.708], [6.243, 7.795, 24.349], [3.58, 2.54, 23.237], [6.076, 0.905, 13.709], [6.589, 4.419, 11.64], [2.54, 3.978, 14.792], [3.932, 4.588, 12.048], [1.923, 1.134, 15.101], [6.304, 5.812, 13.845], [6.925, 0.378, 15.746], [6.383, 9.879, 20.422], [3.086, 4.017, 19.911], [0.614, 1.22, 13.409], [10.72, 2.859, 19.91], [4.331, 3.132, 11.097], [4.916, 1.888, 12.173], [5.625, 6.624, 15.358], [3.029, 2.462, 15.618], [10.138, 0.031, 16.737], [0.206, 4.0, 10.97], [2.929, 5.61, 13.535], [9.903, 6.546, 10.773], [2.182, 9.726, 17.306], [0.372, 7.876, 16.487], [5.628, 8.414, 15.893], [3.975, 7.363, 13.882], [7.019, 5.641, 18.547], [1.843, 5.127, 17.862], [0.938, 9.497, 16.068]]}, "run_times": ["melt and quench of 2 cells with the learned potential PET-MAD, 64 runs (170 atoms): 1,964 to 9,350 s each on 4 vCPUs (AMD EPYC, Intel Xeon).", "r²SCAN relaxation, 128 runs (170 atoms): 116 to 1,309 s each on 16 vCPUs (AMD EPYC, Intel Xeon).", "HSE06 single point, 4 runs (170 atoms): 805 to 995 s each on 16 vCPUs (Intel Xeon)."]}